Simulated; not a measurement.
{"formula": "Ti3Fe4Ga", "space_group": "P4/mmm", "property": "relaxed structure and formation energy", "method": {"name": "r²SCAN", "program": "dft", "known_error": "On magnetic metals in our tests, it missed measured formation enthalpies by 0.08 eV per atom and volumes by 2% on average. Its competing phases and elements may have used any of our builds. Put on one zero, their energies agreed within 0.13 meV per atom in nine of ten, but about one magnetic run in fifty ended in another state."}, "notes": ["A learned potential took the relaxation's first steps, and DFT finished it. No distortion of lower symmetry was looked for, except any that an order of spins or orbitals brings, so the crystal may be unstable against one.", "The hull is built from a list of measured and predicted phases of these elements, in the same method. Most of those were relaxed by a learned potential and then loosely by DFT, which in a few left the potential's cell as it was.", "In our tests the cohesive energies of 22 transition metals missed by 0.4 eV per atom on average, and a compound carries its elements' errors in proportion.", "The states at the Fermi level are averaged over about 0.1 eV.", "A label such as Ti1 counts that element's sites, in the structure's order.", "The formation energy is relative to ω-Ti (lower in r²SCAN than its usual form), ferromagnetic bcc Fe and α-Ga.", "Our list of phases has no other structure of this formula, so none was compared.", "r²SCAN puts the magnetic metals Cr, Fe and Co too low in energy beside many of their compounds, so one that has been made can seem unstable, most of all where that element is among its competing phases. In our tests, the formation energies of CoSb, Co₂P, Zr₂Co, HfCo₂, FeGe, FeSi and Cr₃Si lay about 0.1 to 0.2 eV per atom above measured ones, but those of Pt's alloys with Cr or Fe (CrPt₃, FePt, FePt₃ and Fe₃Pt) lay about as far below.", "r²SCAN can give a metal moments that are too large, or that the real one lacks, and can choose the wrong order."], "structure": {"cell": {"a": 3.063, "c": 11.459}, "sites": [["Ti", "1a", 0, 0, 0], ["Ti", "2g", 0, 0, 0.2576], ["Fe", "2h", 0.5, 0.5, 0.1298], ["Fe", "2h", 0.5, 0.5, 0.3865], ["Ga", "1b", 0, 0, 0.5]], "relaxed_in": "r²SCAN", "before_relaxation": {"source": "a calculated one from the Alexandria database", "space_group": "P4/mmm", "cell": {"a": 2.952, "c": 11.598}, "sites": [["Ti", "1a", 0, 0, 0], ["Ti", "2g", 0, 0, 0.2569], ["Fe", "2h", 0.5, 0.5, 0.1256], ["Fe", "2h", 0.5, 0.5, 0.3764], ["Ga", "1b", 0, 0, 0.5]]}}, "values": {"formation_energy_eV_per_atom": -0.175, "energy_above_hull_meV_per_atom": 127, "cohesive_energy_eV_per_atom": 4.62, "band_gap_eV": 0.0, "states_at_fermi_level_per_eV_per_atom": 0.61, "unenhanced_sommerfeld_coefficient_mJ_per_K2_per_mol_of_atoms": 1.44, "density_g_per_cm3": 6.74, "volume_Å3_per_atom": 13.44, "magnetic_order": "ferrimagnetic", "kind_of_order_is_decided_in_this_method": true, "net_moment_μB_per_formula_unit": 4.18, "dimensions_of_bonding": 3, "is_polar": false, "nearest_neighbours_Å": {"Fe–Ga": 2.53, "Ti–Fe": 2.62}, "neighbours": {"Ti1": "8 Fe at 2.63 Å and 6 Ti (2 at 2.95 and 4 at 3.06 Å)", "Ti2": "8 Fe at 2.62 Å, 1 Ga at 2.78 Å and 5 Ti (1 at 2.95 and 4 at 3.06 Å)", "Fe1": "8 Ti (4 at 2.62 and 4 at 2.63 Å) and 6 Fe (1 at 2.94, 1 at 2.97 and 4 at 3.06 Å)", "Fe2": "4 Ga at 2.53 Å, 2 Fe at 2.60 and 2.94 Å and 4 Ti at 2.62 Å", "Ga": "8 Fe at 2.53 Å and 2 Ti at 2.78 Å"}, "shortest_distances_of_other_pairs_Å": {"Ga–Ga": 3.06}, "lowest_mixture_of_other_formulas": [{"formula": "TiFe2", "space_group": "Fd-3m", "share_of_atoms": 0.429, "formation_energy_eV_per_atom": -0.218, "structure_is_by_analogy": true}, {"formula": "Ti2Fe3Ga", "space_group": "P6_3/mmc", "share_of_atoms": 0.429, "formation_energy_eV_per_atom": -0.316, "structure_is_by_analogy": true}, {"formula": "Ti5Ga3", "space_group": "I4/mcm", "share_of_atoms": 0.143, "formation_energy_eV_per_atom": -0.507, "structure_is_from": "the Materials Project"}], "energy_above_that_mixture_meV_per_atom": 127}, "notes_on_the_results": {"notes": ["The TiFe₂ in the mixture lies 7 meV per atom below a measured form, which is in space group P6_3/mmc (COD 1539904)."]}, "run_times": {"relaxation_and_ground_state": ["The learned potential PET-OMat, first guess at the structure, which DFT may not use (8 atoms): 13 s on 4 vCPUs (AMD EPYC).", "r²SCAN single point, 10 runs (spin-polarised): from 35 s (8 atoms, 256 k-points, light settings) to 2.2 min (8 atoms, 288 k-points, light settings) on 4 vCPUs, summing to 9.9 min.", "r²SCAN relaxation, 8 runs (spin-polarised): from 10 s (8 atoms, 1,024 k-points, 5 steps) to 57 s (16 atoms, 243 k-points, 8 steps) on 16 vCPUs, summing to 2.9 min.", "r²SCAN relaxation (8 atoms, 392 k-points, 7 steps): 35 s on 4 vCPUs (Intel Xeon).", "r²SCAN single point, 45 runs: from 4 s (8 atoms, 288 k-points, light settings) to 95 s (8 atoms, 288 k-points, spin-polarised, light settings) on 4 vCPUs, summing to 19 min.", "r²SCAN single point, 13 runs (16 atoms, spin-polarised): from 5 s (128 k-points, light settings) to 39 s (144 k-points, light settings) on 16 vCPUs, summing to 3.3 min.", "r²SCAN single point with band energies (8 atoms, 1,024 k-points, bands at 196 k-points, spin-polarised): 11 s on 16 vCPUs (AMD EPYC).", "Together these used 3.7 vCPU-hours."]}}